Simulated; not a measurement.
{"series": "Guests in place of Co at the Σ3 (112)[1-10] symmetric tilt boundary of CoSi2 (fluorite)", "what_changes": "the guest", "about": "These values are gathered from the members' own records, and the series may have further members that aren't given here. A pair of members is compared in the methods that have both. The methods disagree on it if two put it in opposite orders, each by more than any stated margin, and it's otherwise too close to tell if one is within that margin. Signs are counted likewise. A percentage is null where the mean size is within the margin. Agreement between methods doesn't show that they're right.", "quantities": [{"quantity": "segregation energy, in eV: the guest's lowest form at the boundary less its lowest in the bulk, so negative where it's bound", "methods_and_checks": [{"for": ["Al in place of Co", "Si in place of Co", "P in place of Co", "Cu in place of Co", "Ru in place of Co", "W in place of Co"], "about": "r²SCAN relaxations, from a learned potential's search, with the other methods as single points on those structures, scaled to their own lattices. They're at 0 K, with one guest in a small periodic cell. A guest is kept to its named sort of site, in the bulk too, though it may prefer another. In our tests on 6 cases in conducting compounds, twice the area moved the lowest segregation energy by 0.03 eV on average (3% of the mean size, and at most 0.05 eV), and the change in the work of separation by 0.02 eV on average (2% of the mean size, and at most 0.03 eV). Harder searches on other potentials found a form over 0.05 eV lower, in the bulk or at the boundary, in 1 of 20 random cases, and on the faces in 1 of 20. The wider cells were of NiAl, RuAl and TiN, the searches were in those, ZrN and TaN, and neither had a silicide or an antisite. Too few measurements could be compared to pass or fail our segregation energies in conducting compounds. Against the only one, a loosely measured free energy in NiAl, r²SCAN bound the guest too strongly, by 438% of the measured size."}, {"for": ["S in place of Co", "Cl in place of Co", "Ti in place of Co"], "about": "r²SCAN relaxations, from a learned potential's search, with the other methods as single points on those structures, scaled to their own lattices. They're at 0 K, with one guest in a small periodic cell. A guest is kept to its named sort of site, in the bulk too, though it may prefer another. In our tests on 6 cases in conducting compounds, twice the area moved the lowest segregation energy by 0.03 eV on average (3% of the mean size, and at most 0.05 eV), and the change in the work of separation by 0.02 eV on average (2% of the mean size, and at most 0.03 eV). Harder searches on other potentials found a form over 0.05 eV lower, in the bulk or at the boundary, in 1 of 20 random cases, and on the faces in 1 of 20. The wider cells were of NiAl, RuAl and TiN, the searches were in those, ZrN and TaN, and neither had a silicide or an antisite. The perfect crystal's energy, from which a segregation energy counts, is corrected to a cell of 324 sites, by r²SCAN's change there, in every method. Too few measurements could be compared to pass or fail our segregation energies in conducting compounds. Against the only one, a loosely measured free energy in NiAl, r²SCAN bound the guest too strongly, by 438% of the measured size."}, {"for": ["Mn in place of Co"], "about": "r²SCAN relaxations, from a learned potential's search, with the other methods as single points on those structures, scaled to their own lattices. They're at 0 K, with one guest in a small periodic cell. A guest is kept to its named sort of site, in the bulk too, though it may prefer another. In our tests on 6 cases in conducting compounds, twice the area moved the lowest segregation energy by 0.03 eV on average (3% of the mean size, and at most 0.05 eV), and the change in the work of separation by 0.02 eV on average (2% of the mean size, and at most 0.03 eV). Harder searches on other potentials found a form over 0.05 eV lower, in the bulk or at the boundary, in 1 of 20 random cases, and on the faces in 1 of 20. The wider cells were of NiAl, RuAl and TiN, the searches were in those, ZrN and TaN, and neither had a silicide or an antisite. Too few measurements could be compared to pass or fail our segregation energies in conducting compounds. Against the only one, a loosely measured free energy in NiAl, r²SCAN bound the guest too strongly, by 438% of the measured size."}], "members": [{"member": "Al in place of Co", "r²SCAN": -0.59, "PBEsol": -0.63, "RPBE": -0.56}, {"member": "Si in place of Co", "r²SCAN": -0.46, "PBEsol": -0.52, "RPBE": -0.46}, {"member": "P in place of Co", "r²SCAN": -0.52, "PBEsol": -0.59, "RPBE": -0.51}, {"member": "S in place of Co", "r²SCAN": -0.44, "PBEsol": -0.51, "RPBE": -0.41}, {"member": "Cl in place of Co", "r²SCAN": -0.38, "PBEsol": -0.46, "RPBE": -0.41}, {"member": "Ti in place of Co", "r²SCAN": -0.5, "PBEsol": -0.52, "RPBE": -0.52}, {"member": "Mn in place of Co", "r²SCAN": -0.72}, {"member": "Cu in place of Co", "r²SCAN": -0.2, "PBEsol": -0.22, "RPBE": -0.22}, {"member": "Ru in place of Co", "r²SCAN": -1.02, "PBEsol": -0.95, "RPBE": -0.87}, {"member": "W in place of Co", "r²SCAN": -1.22, "PBEsol": -1.08, "RPBE": -1.09}]}, {"quantity": "change in the ideal work of separation, in eV for each guest, when the boundary is parted into two free faces, with the guest in its lowest form on or just under either face", "methods_and_checks": [{"for": ["Al in place of Co", "Si in place of Co", "P in place of Co", "S in place of Co", "Cl in place of Co", "Ti in place of Co", "Cu in place of Co", "Ru in place of Co", "W in place of Co"], "about": "r²SCAN relaxations, from a learned potential's search, with the other methods as single points on those structures, scaled to their own lattices. They're at 0 K, with one guest in a small periodic cell. A guest is kept to its named sort of site, in the bulk too, though it may prefer another. In our tests on 6 cases in conducting compounds, twice the area moved the lowest segregation energy by 0.03 eV on average (3% of the mean size, and at most 0.05 eV), and the change in the work of separation by 0.02 eV on average (2% of the mean size, and at most 0.03 eV). Harder searches on other potentials found a form over 0.05 eV lower, in the bulk or at the boundary, in 1 of 20 random cases, and on the faces in 1 of 20. The wider cells were of NiAl, RuAl and TiN, the searches were in those, ZrN and TaN, and neither had a silicide or an antisite. Too few measurements could be compared to pass or fail our changes to cohesion in conducting compounds. r²SCAN had the right sign for 0 of 2 guests that mechanical tests find to strengthen NiAl's boundaries, or for 2 of 2 with the guest left where the cut finds it. No other compound was checked."}, {"for": ["Mn in place of Co"], "about": "r²SCAN relaxations, from a learned potential's search, with the other methods as single points on those structures, scaled to their own lattices. They're at 0 K, with one guest in a small periodic cell. A guest is kept to its named sort of site, in the bulk too, though it may prefer another. In our tests on 6 cases in conducting compounds, twice the area moved the lowest segregation energy by 0.03 eV on average (3% of the mean size, and at most 0.05 eV), and the change in the work of separation by 0.02 eV on average (2% of the mean size, and at most 0.03 eV). Harder searches on other potentials found a form over 0.05 eV lower, in the bulk or at the boundary, in 1 of 20 random cases, and on the faces in 1 of 20. The wider cells were of NiAl, RuAl and TiN, the searches were in those, ZrN and TaN, and neither had a silicide or an antisite. Too few measurements could be compared to pass or fail our changes to cohesion in conducting compounds. r²SCAN had the right sign for 0 of 2 guests that mechanical tests find to strengthen NiAl's boundaries, or for 2 of 2 with the guest left where the cut finds it. No other compound was checked."}], "members": [{"member": "Al in place of Co", "note": "Relaxed again without the guest, the host of the lowest form on the faces ends in another form, 0.84 eV below the clean parted cell in r²SCAN. The guest's energies there count from that host, whose final single point has forces of up to 0.46 eV/Å. If it takes that form only once the guest has gone, they're too high by as much. In r²SCAN, on the faces, the cell without the guest is magnetic, which may be an artefact. So its faces are metastable, and the value of a guest that disturbs them is unsure by up to about 0.9 eV.", "r²SCAN": -2.13, "PBEsol": -2.15, "RPBE": -1.87}, {"member": "Si in place of Co", "note": "So its faces are metastable, and the value of a guest that disturbs them is unsure by up to about 0.9 eV.", "r²SCAN": -1.59, "PBEsol": -1.51, "RPBE": -1.3}, {"member": "P in place of Co", "note": "A form on the faces that relaxed about 0.3 eV lower isn't counted, since in it the guest and another defect lie apart. So its faces are metastable, and the value of a guest that disturbs them is unsure by up to about 0.9 eV.", "r²SCAN": -2.16, "PBEsol": -1.97, "RPBE": -1.88}, {"member": "S in place of Co", "note": "So its faces are metastable, and the value of a guest that disturbs them is unsure by up to about 0.9 eV.", "r²SCAN": -3.2, "PBEsol": -2.98, "RPBE": -2.91}, {"member": "Cl in place of Co", "note": "Relaxed again without the guest, the host of the lowest form on the faces ends in another form, 0.92 eV below the clean parted cell in r²SCAN. The guest's energies there count from that host. If it takes that form only once the guest has gone, they're too high by as much. In r²SCAN, on the faces, the cell without the guest is magnetic, which may be an artefact. So its faces are metastable, and the value of a guest that disturbs them is unsure by up to about 0.9 eV.", "r²SCAN": -5.16, "PBEsol": -4.65, "RPBE": -4.72}, {"member": "Ti in place of Co", "note": "So its faces are metastable, and the value of a guest that disturbs them is unsure by up to about 0.9 eV.", "r²SCAN": -1.67, "PBEsol": -1.4, "RPBE": -1.23}, {"member": "Mn in place of Co", "note": "Relaxed again without the guest, the host of the lowest form on the faces ends in another form, 0.84 eV below the clean parted cell in r²SCAN. The guest's energies there count from that host, whose final single point has forces of up to 0.45 eV/Å. If it takes that form only once the guest has gone, they're too high by as much. In r²SCAN, on the faces, the cell without the guest is magnetic, which may be an artefact. So its faces are metastable, and the value of a guest that disturbs them is unsure by up to about 0.9 eV.", "r²SCAN": -1.06}, {"member": "Cu in place of Co", "note": "So its faces are metastable, and the value of a guest that disturbs them is unsure by up to about 0.9 eV.", "r²SCAN": -1.23, "PBEsol": -1.23, "RPBE": -1.08}, {"member": "Ru in place of Co", "note": "So its faces are metastable, and the value of a guest that disturbs them is unsure by up to about 0.9 eV.", "r²SCAN": -0.06, "PBEsol": 0.02, "RPBE": 0.01}, {"member": "W in place of Co", "note": "Relaxed again without the guest, the host of the lowest form on the faces ends in another form, 0.83 eV below the clean parted cell in r²SCAN. The guest's energies there count from that host, whose final single point has forces of up to 0.46 eV/Å. If it takes that form only once the guest has gone, they're too high by as much. A form on the faces that relaxed about 0.3 eV lower isn't counted, since in it the guest or a host's atom moved to the other element's site. In r²SCAN, on the faces, the final single point has forces of up to 0.36 eV/Å, so the form may lie somewhat lower. In r²SCAN, on the faces, the cell without the guest is magnetic, which may be an artefact. In r²SCAN, on the faces, the final single point has forces of up to 0.28 eV/Å, so the form may lie somewhat lower. So its faces are metastable, and the value of a guest that disturbs them is unsure by up to about 0.9 eV.", "r²SCAN": -0.56, "PBEsol": -0.5, "RPBE": -0.44}]}]}